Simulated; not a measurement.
{"series": "Defects between the sites in zinc-blende CdTe, at the charge +1", "what_changes": "the guest", "about": "These values are gathered from the members' own records, and the series may have further members that aren't given here. A pair of members is compared in the methods that have both. The methods disagree on it if two put it in opposite orders, each by more than any stated margin, and it's otherwise too close to tell if one is within that margin. Signs are counted likewise. A percentage is null where the mean size is within the margin. Agreement between methods doesn't show that they're right.", "quantities": [{"quantity": "the relaxation volume with the Fermi level tied to the conduction band's edge, in Å³", "methods_and_checks": ["Plane-wave PAW DFT, from supercells' stresses, with each method on its own lattice. Against measurements, and as a share of their mean size, HSE06 missed the volumes of 12 dopants in Si, Ge, GaAs and diamond by 20% on average, the pressure shifts of 16 levels in Si, Ge, GaAs and InP by 19%, and the traceless dipoles of 6 defects in Si and diamond by 26%, with every clear sign right. Most of those levels' shifts are largely the band's own. No other host was checked, and so no oxide or nitride."], "members": [{"member": "an interstitial H", "HSE06": 36.2, "DD-r²SCAN": 34.7, "r²SCAN": 34.0}, {"member": "an interstitial Te", "HSE06": 55.9, "DD-r²SCAN": 55.6, "HSEsol": 51.4}], "agreement": {"margin": 0.7, "all methods": {"on_each_member's_sign": {"agree": 2, "disagree": 0}, "on_each_pair's_order": {"agree": 1, "disagree": 0}}, "DD-r²SCAN against HSE06": {"on_each_member's_sign": {"agree": 2, "disagree": 0}, "on_each_pair's_order": {"agree": 1, "disagree": 0}, "mean_difference": -0.9, "mean_absolute_difference_as_percent_of_the_mean_size": 2.0, "mean_absolute_difference_in_changes_between_members_as_percent_of_their_mean_size": 6.1}}}]}